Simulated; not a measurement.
{"formula": "Y(CN2)F", "space_group": "Cmcm", "property": "elastic stiffness", "method": {"name": "r²SCAN, from the stresses under strains of about 1% with the atoms relaxed, at 0 K", "program": "dft", "known_error": "In our tests of r²SCAN on semiconductors and insulators without moments, the bulk modulus was typically 6% from the measured one (167 crystals), and the shear modulus 4%, mostly too high (57)."}, "notes": ["The constants are the independent ones, in Voigt's notation, with x along a and y in the plane of a and b.", "The first three moduli are a polycrystal's, as Hill's means of Reuss's and Voigt's bounds, and they give the sound speeds and the Debye temperature. The hydrostatic bulk modulus is a single crystal's, in the limit of zero pressure. The minimum conductivity is Cahill's estimate of what vibrations alone would carry in the same solid fully disordered, at high temperature, and isn't the crystal's.", "An elastically stable crystal can still have unstable vibrations.", "The remaining notes are on the crystal's structure and ground state.", "The gap in r²SCAN is typically 20 to 30% too narrow, by our tests."], "structure": {"cell": {"a": 3.49, "b": 9.076, "c": 7.433}, "sites": [["Y", "4c", 0, 0.2688, 0.25], ["C", "4a", 0, 0, 0], ["N", "8f", 0, 0.127, 0.5543], ["F", "4c", 0, 0.612, 0.25]], "relaxed_in": "r²SCAN", "starting_structure": "a calculated one from the Alexandria database"}, "values": {"bulk_modulus_GPa": 90.5, "shear_modulus_GPa": 54.0, "young_modulus_GPa": 135, "poisson_ratio": 0.25, "elastically_stable": true, "elastic_constants_GPa": {"C11": 215, "C12": 48.1, "C13": 81.3, "C22": 110, "C23": 56.4, "C33": 160, "C44": 65.1, "C55": 68.4, "C66": 46.4}, "density_g_per_cm3": 4.17, "hydrostatic_bulk_modulus_GPa": 85.8, "bulk_modulus_bounds_GPa": [85.8, 95.1], "shear_modulus_bounds_GPa": [52.1, 55.9], "universal_anisotropy_index": 0.47, "bulk_over_shear_modulus": 1.68, "young_moduli_along_x_y_z_GPa": [169, 87.7, 115], "linear_compressibilities_along_x_y_z_per_TPa": [2.08, 6.76, 2.81], "longitudinal_sound_speed_km_per_s": 6.24, "transverse_sound_speed_km_per_s": 3.6, "mean_sound_speed_km_per_s": 3.99, "debye_temperature_K": 523, "minimum_lattice_thermal_conductivity_W_per_m_K": 1.4}, "ground_state": {"method": "r²SCAN", "program": "dft", "energy_above_hull_meV_per_atom": 17, "magnetic_order": "none"}, "run_times": {"this_property": ["r²SCAN relaxation in a fixed cell for the elastic constants, 6 runs (10 atoms, 180 k-points, 4 steps): 5 to 13 s each on 16 vCPUs, summing to 58 s.", "r²SCAN relaxation in a fixed cell for the elastic constants (10 atoms, 180 k-points, 1 step): 24 s on 4 vCPUs (Intel Xeon).", "Together these used 17 vCPU-minutes."]}}